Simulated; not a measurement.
{"formula": "Nb3VSe6", "space_group": "P6_322", "property": "Bader charges", "method": {"name": "r²SCAN, with Bader's analysis of the density", "program": "our DFT code", "known_error": "In our tests on over 100 crystals, our DFT code's and VASP's mean charges of an element differed by 0.01 e in the median, and by about 0.3 e at most, in perchlorates, where our DFT code's match a calculation with all the electrons."}, "notes": ["A Bader charge is not an oxidation state: in a salt it's usually smaller, and in an alloy it also counts how the atoms share the space.", "Our own script averages the atoms' charges, and gives any maximum of the density on a bond between two like atoms of a non-metal or metalloid to those atoms.", "Electrons between the atoms, as in an electride, count as an atom's unless the density has a maximum there.", "The remaining notes are on the crystal's structure and ground state.", "Without a U, r²SCAN can turn an insulating sulfide or selenide with moments into a metal, as r²SCAN did GaV₄S₈ in our tests, though most such metals had no gap in HSE06 either.", "r²SCAN can give a metal moments that are too large, or that the real one lacks, and can choose the wrong order."], "caution": "The crystal's structure or ground state is in some doubt; see the notes after the results.", "structure": {"cell": {"a": 6.056, "c": 12.797}, "sites": [["Nb", "2a", 0, 0, 0], ["Nb", "4f", "1/3", "2/3", 0.5001], ["V", "2c", "1/3", "2/3", 0.25], ["Se", "12i", 0.002, 0.3327, 0.8706]], "relaxed_in": "r²SCAN", "starting_structure": "a calculated one from the Materials Project"}, "values": {"mean_charges_e": {"Nb": 1.37, "V": 1.31, "Se": -0.91}, "mean_basin_volumes_Å3": {"Nb": 14.5, "V": 10.8, "Se": 24.8}}, "ground_state": {"method": "r²SCAN", "program": "our DFT code", "energy_above_hull_meV_per_atom": 0, "magnetic_order": "ferromagnetic", "kind_of_order_is_decided_in_this_method": false}, "notes_on_the_results": {"notes": ["The remaining notes are on the crystal's structure and ground state.", "The magnetic order is undecided, since the lowest states are too close to rank with confidence."]}, "run_times": {"this_property": ["Our DFT code, r²SCAN single point with Bader charges (20 atoms, 256 k-points, spin-polarised): 71 s on 16 vCPUs (AMD EPYC)."]}}